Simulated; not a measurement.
{"formula": "GdTa7O19", "space_group": "P-6c2", "property": "lattice thermal conductivity", "of": {"temperature_K": 600}, "method": {"name": "the phonons' Boltzmann equation with three-phonon, four-phonon and isotope scattering but none by spins, and wave-like tunnelling between branches, on forces from r²SCAN", "program": "The DFT code, phono3py 4.13 and FourPhonon 1.3, with our own scripts for the force constants", "known_error": "In our tests near 300 K, some in PBEsol, crystals that were too anharmonic for this method or had imaginary modes came out at 0.3 to 4 times the measured value."}, "notes": ["The crystal is taken as perfectly ordered, and any mixing of its elements on one kind of site, as in a solid solution, would usually lower the conductivity, and greatly if their masses differ widely.", "The forces are those of the ferromagnetic state that was calculated, at 0 K. Heat that the spins carry is left out, and so is their scattering of phonons. That scattering would lower the lattice's part, above all where the spins are disordered. In our test at 300 K, MnF₂, MnO and MnTe, and NiO and Fe₂O₃ with a U, came out at 0.7 to 1.4 times their measured conductivities, but Cr₂O₃ at 3.4 times.", "An element's sites are numbered in the order in which the structure lists them.", "Wavevectors q are in the reciprocal axes of the conventional cell.", "The values leave out spin–orbit coupling.", "The remaining notes are on the crystal's structure and ground state.", "In a wide-gap oxide of Ti, V, Nb, Ta, Mo or W, the gap in r²SCAN is typically 0 to 15% below the measured edge of absorption, by our tests.", "With spin–orbit coupling a gap in r²SCAN is usually too narrow, so it needn't be nearer the real one than the gap without.", "r²SCAN can choose the wrong magnetic order, or give one to a crystal that really has none."], "caution": "Some of these results are doubtful; see the notes after them.", "values": {"conductivity_W_per_m_K": null}, "structure": {"cell": {"a": 6.219, "c": 19.933}, "sites": [["Gd", "2a", 0, 0, 0], ["Ta", "2c", "1/3", "2/3", 0], ["Ta", "12l", 0.0268, 0.3338, 0.1559], ["O", "4g", 0, 0, 0.1315], ["O", "4h", "1/3", "2/3", 0.1669], ["O", "6k", 0.044, 0.2899, 0.25], ["O", "12l", 0.0969, 0.3809, 0.0563], ["O", "12l", 0.4205, 0.0871, 0.6534]], "relaxed_in": "r²SCAN", "starting_structure": "a calculated one from the Materials Project"}, "ground_state": {"method": "r²SCAN", "program": "dft", "energy_above_hull_meV_per_atom": 0, "magnetic_order": "ferromagnetic", "kind_of_order_is_decided_in_this_method": false}, "notes_on_the_results": {"notes": ["The conductivity isn't settled, since at 600 K the calculated widths of its phonons are on average 10.5% of their frequencies, and we trust this perturbation theory only up to 8%. Without four-phonon scattering, whose calculated rates are unsure once they are so high, the mean width would be 7.0%. The fitted force constants give no imaginary phonon.", "The solution itself came to 1.74 W/(m K), as a mean over directions. That and the figures below may be far off, and count as no values. In our tests, crystals that were too anharmonic mostly came out at 0.4 to 0.9 times their measured conductivities, but CuI at 4 times. The force constants were fitted to the forces in 26 randomly displaced supercells, with Born charges found by perturbation theory with PBEsol, on the crystal as relaxed in that.", "By direction, the solution came to 1.42 W/(m K) in the plane of a and b, and 2.39 along c.", "The heat capacity is 3.07 MJ/(m³ K). In displacements as large as classical thermal motion's, the cubic forces are 17% of the harmonic ones. The strongest bonds set that figure, which says little of a loosely held atom. Over all the modes, most of which carry little heat, the phonons' widths are on average 10.5% of their frequencies, and would be 7.0% without four-phonon scattering. Four-phonon collisions make 22% of the scattering of those that carry the heat.", "Half of the heat is carried by phonons below 37 cm⁻¹, and nine tenths below 259, in a spectrum that reaches 983. Half is carried by free paths of over 4.0 nm, in modes that hold 0.31% of the heat capacity. Half is carried by phonons that are faster than 2.6 km/s, and half by those that live longer than 1.6 ps. These medians follow whichever modes still carry the heat, so more scattering can raise them.", "By frequency, in steps of 50 cm⁻¹ from zero, the shares of the heat are 55, 16, 14, 4, 2, 1, 2, 1, 1 and 1%, with 5% above 500. By branch, counted from the lowest at each wavevector, the first 6 carry 17, 25, 5, 4, 8 and 2%, and the other 156 together 41%.", "These are the 8 modes with the largest shares of the heat on this mesh of 75 wavevectors, each with its number of equivalent wavevectors, its frequency, speed and lifetime, and their joint share: branch 2 at q = (0, 0, 1/3), ×2, 16 cm⁻¹, 2.9 km/s, 77 ps, 12.0%; branch 1 at q = (0, 0, 1/3), ×2, 16 cm⁻¹, 2.9 km/s, 77 ps, 12.0%; branch 2 at q = (1/5, 0, 0), ×6, 36 cm⁻¹, 2.6 km/s, 9.3 ps, 10.0%; branch 5 at q = (0, 0, 1/3), ×2, 37 cm⁻¹, 6.4 km/s, 8.1 ps, 6.3%; branch 1 at q = (1/5, 0, 1/3), ×12, 37 cm⁻¹, 3.1 km/s, 1.3 ps, 3.3%; branch 3 at q = (0, 0, 1/3), ×2, 32 cm⁻¹, 2.5 km/s, 20 ps, 3.0%; branch 4 at q = (0, 0, 1/3), ×2, 32 cm⁻¹, 2.5 km/s, 20 ps, 3.0%; branch 2 at q = (1/5, 0, 1/3), ×12, 43 cm⁻¹, 2.4 km/s, 1.6 ps, 2.3%. The modes nearest Γ also stand for the longer waves that the mesh misses, so their shares, and those of the lowest frequencies, depend on the mesh. The four-phonon rates are sampled at random, so the lifetime and share of a mode that is scattered mostly that way can be far off.", "It would be 16% higher without four-phonon scattering, 1% higher with one isotope of each element, and the same by relaxation times, which treat every collision as resisting the flow. Tunnelling between modes gives 57% of it, or 1.00 W/(m K), which is left out of the shares of the heat above. In grains of 100 nm, whose walls scatter every phonon, it is 1.58 W/(m K), or 91% as much. Of the heat in those grains, tunnelling aside, half is carried below 66 cm⁻¹ and nine tenths below 339, and the lowest three branches carry 35%. With the bulk crystal's tunnelling, the conductivity within such a grain is 1.38 W/(m K) along a, 1.38 along b and 1.97 along c. Tunnelling isn't calculated again for the mean values without four-phonon scattering, with one isotope of each element and in grains, but is held at 1.00 W/(m K).", "By the fitted force constants, the lowest optical mode at Γ is 42 cm⁻¹, moving the atoms mostly perpendicular to c, with 80% of its kinetic energy on Ta (69% on Ta2 and 11% on Ta1) and 11% on O; and the lowest mode of the waves that double the cell, at A, is 24 cm⁻¹, moving the atoms mostly perpendicular to c, with 76% of its kinetic energy on Ta (66% on Ta2) and 16% on O. Under 40 cm⁻¹ the fit can be off by tens of cm⁻¹, and can hide a weak instability.", "At 600 K its phonons are strongly damped. Heat then also shifts their frequencies, which is left out, and can change the value by a third or more.", "A separate calculation of its harmonic spectrum, by frozen waves, found no imaginary mode at its own wavevectors.", "The remaining notes are on the crystal's structure and ground state.", "The magnetic order is undecided, since the lowest states are too close to rank with confidence.", "The ground state's band edges weren't searched for again with spin–orbit coupling, so its gap with that may be too wide."]}, "run_times": {"this_property": ["Drawing of randomly displaced supercells: 4 s on 4 vCPUs (Intel Xeon).", "r²SCAN single point, 15 runs (spin-polarised): from 65 s (162 atoms, 4 k-points) to 4.8 min (270 atoms, 2 k-points) on 16 vCPUs, summing to 33 min.", "r²SCAN single point, 3 runs (270 atoms, spin-polarised): from 6 s (2 k-points) to 7 s (3 k-points) on one H100 GPU, summing to 20 s.", "r²SCAN single point, 12 runs (2 k-points, spin-polarised): from 2.1 min (162 atoms) to 8.1 min (216 atoms) on 4 vCPUs, summing to 58 min.", "PBEsol single point, 2 runs (54 atoms, spin-polarised): 58 s (32 k-points) and 3.6 min (72 k-points) on 4 vCPUs (Intel Xeon).", "PBEsol relaxation (54 atoms, 32 k-points, spin-polarised, 5 steps): 2.6 min on 4 vCPUs (Intel Xeon Platinum 8375C).", "PBEsol single point with band energies, 2 runs (54 atoms, 72 k-points, spin-polarised): 2.9 min (bands at 15 k-points) and 7.5 min (bands at 41 k-points) on 4 vCPUs (Intel Xeon).", "PBEsol single point with band energies (54 atoms, 72 k-points, bands at 17 k-points, spin-polarised): 51 s on 16 vCPUs (AMD EPYC).", "PBEsol DFPT permittivity and Born charges with their ground state (54 atoms, 50 k-points, spin-polarised): 3.9 min on one H100 GPU.", "phono3py and FourPhonon, phonon Boltzmann transport with three-phonon scattering and randomly sampled four-phonon processes, after a fit of force constants to given forces (54 atoms, 75 three-phonon q-points): 12 min on 16 vCPUs (AMD EPYC).", "Together these used 17 vCPU-hours and 4.2 min of an H100."]}}